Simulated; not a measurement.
{"title": "Selective deposition: HfCp(NMe₂)₃ [(cyclopentadienyl)tris(dimethylamido)hafnium] on a layer of the inhibitor Si(nBu)(OH)₃ [butyltrihydroxysilane] on amorphous Si₃N₄ with 4.3 NH₂ and 4.3 NH per nm²", "layer": {"each_molecule_binds_by": "Si(nBu)(OH)₃ + NH₂* → SiC₄H₁₁O₃* + NH₃", "molecules_in_the_full_cell": 4, "molecules_per_nm2": 3.4, "note": "The layer is taken as given here, whether or not it would form and last at a process's temperature."}, "notation": "A star marks what is bound to the surface, and an inhibitor's group is written as its formula in square brackets.", "series": [{"series": "Selective deposition: HfCp(NMe₂)₃ [(cyclopentadienyl)tris(dimethylamido)hafnium] on a layer of Si(nBu)(OH)₃ [butyltrihydroxysilane] on each surface", "what_changes": "the surface"}, {"series": "Selective deposition: each precursor on a layer of Si(nBu)(OH)₃ [butyltrihydroxysilane] on amorphous Si₃N₄ with 4.3 NH₂ and 4.3 NH per nm²", "what_changes": "the precursor"}, {"series": "Selective deposition: HfCp(NMe₂)₃ [(cyclopentadienyl)tris(dimethylamido)hafnium] on a layer of each inhibitor on amorphous Si₃N₄ with 4.3 NH₂ and 4.3 NH per nm²", "what_changes": "the inhibitor"}], "method": {"slab": "The slab was cut from a glass that learned NEP potentials quenched from the melt, and that r²SCAN+rVV10 relaxed to zero stress. Its lower part is held, and the cut bonds there are capped with H. The learned PET-MAD-S 1.6 annealed both the glass and the slab's top, and r²SCAN+rVV10 then chose among several forms. Learned potentials proposed the layer's packing. For this record DFT relaxed all but the 39 held atoms of the slab's 169 (Si₃₅C₁₆H₆₄N₄₂O₁₂), in a periodic cell of 10.73 by 10.87 Å at 87° (1.16 nm²) that is 32.5 Å high. Those atoms and that height are the full layer's.", "dft": "Plane-wave PAW DFT, with a cutoff of 540 eV (around which the plane waves fade out), the Γ point alone, Gaussian smearing of 0.01 eV and a dipole correction. Each gas is one molecule in a box, at the same cutoff. Structures were converged on r²SCAN+rVV10's own forces, to 0.05 eV/Å, or at worst 0.1, unless a doubt says otherwise, by our optimiser, in which a learned potential only chooses the next point. Each energy is then a single point with a search for lower electronic states, magnetic ones included. The values in HSE06-D3(BJ), optB88-vdW, rev-vdW-DF2 and ωB97M-V are such single points on r²SCAN+rVV10's structures, and not those methods' own minima or saddles.", "search": "The structures were proposed by the potential PET-MAD (PET-MAD-S 1.6, learned from r²SCAN without spin), with D3(BJ) added. For binding, the whole precursor was dropped on the layer from up to 28 starts, and the lowest were briefly annealed with the layer. A reaction's own start counts as bound too, unless the potential's way in to it has a hump that would hinder it. A lower start behind such a hump is noted, or listed as a reaction if it binds by over 1.8 eV. Each search's energies count from the lowest, in DFT, of a few forms of the layer alone, among them any lower one that it had itself made. These reactions were searched, unless a note says otherwise: the sort that is fastest on the clean face and up to two others, at the roomiest places that the layer leaves, and the likeliest of a few sorts of attack on the inhibitor. For each, the precursor was lowered into the layer from up to 28 starts, held with its bonds half made, and annealed. The lowest structures were climbed to saddles, or scanned along those bonds. Where the top was low, the precursor was also drawn back out by stages, to look for a higher point on its way in. DFT then converged the best path's top and its products, but didn't follow the path between them. A saddle has a negative curvature in DFT along the reacting bonds, and may have soft unstable motions besides. Where none was reached, the top is a structure that springs held, without the springs' energy, which can lie above or below the true saddle. Where the way in has a top too, the values are for the one whose free energy at 500 K is estimated to be higher, and each rate takes whichever is higher by its own method and temperature. One search or more was repeated with springs that keep the face's reacting atoms or the attacked inhibitor in place, as its first path had strayed. That can also bar a real path, such as one that pulls an atom out of the face. A second learned potential also annealed some of the best structures, and its structure is used where DFT found that clearly lower. Where that had lowered a saddle much, its products were also relaxed from there, and are given if they're clearly lower. A lower pose or path, or another reaction altogether, may exist.", "states": "All of these are r²SCAN+rVV10's, unless a key names another method. An atom's number is its place in the cell, and a bonded neighbour is any atom within about 1.3 times the sum of the covalent radii, which at a saddle can be a mere contact. Energies count from the surface before the step, with any arriving gas far away. A slab's gap and edges are those of the whole thin slab at its k-points, surface states and underside included, so they aren't the material's own. The dipole is the whole cell's, and is positive where its positive end is on top. The room above a site is the mean distance to the inhibitors' nearest heavy atom from points 1.5, 3 and 4.5 Å above it, each counted up to 6 Å. Positions are those of the precursor and the atoms that hold it, with the vacuum along +z.", "rates": "Rates are by transition-state theory, from each named method's energies on r²SCAN+rVV10's structures, with a value for each temperature. The spread is the range of the methods' logarithms. rev-vdW-DF2 and optB88-vdW are close kin, so their agreement shows little. Gases are ideal, with their translation, rigid rotation, symmetry number and spin. Calculated vibrations are r²SCAN+rVV10's harmonic ones, of the whole molecule and of the surface's light atoms that it engages. A small imaginary one counts as real, and any under 50 cm⁻¹ is raised to that. Estimated vibrations come from a rule of ours, which turns a gas's rigid motions into soft vibrations and is fitted to calculated ones, so their prefactors are only typical ones. On 919 calculated states, most of them outside that fit, it misses the free energy's thermal part by 12% on average (about 13-fold in a rate at 280 °C), and by far more with bulky ligands, so it's shifted to match a like calculated state where there is one. For a bulky precursor that is bonded or reacting on an insulator's layer, that shift instead comes from fits of ours to how tightly its structure is held, made on about 4,000 calculated states. With each face left out in turn, they miss those states' thermal part by 5% on average (about threefold in a rate at 250 °C). They're less sure in the most crowded states, and at a top that is no saddle. Every site is taken to cover 0.2 nm², to match the calculated one, to ignore its neighbours and to trap each molecule that strikes it while it's empty. Desorption follows from that by detailed balance. “At once” marks a constant over kT/h, about 10¹³ s⁻¹, where this theory fails and no spread is given. A reaction's rate is how fast an unreacted site is converted for good, if that were its only reaction. A product can fall back until its by-product leaves, or until a further step uses it up, which is assumed to take a second. Only the time that a site spends unreacted is counted, so a rate can exceed that step's. The rate includes the wait for a molecule, so it can't exceed the collisions, and methods that all reach that limit may still differ on the barrier. Tunnelling, other conformers and a weakly bound molecule's free gliding are left out, so the spread isn't the whole error. These are single steps on an ideal face, and not rates of growth."}, "known_errors": ["This method's transition states missed our check against measurements: r²SCAN+rVV10 put 18 of 19, mostly of small molecules on silicon and metals, lower against the gas than experiments do, and was off by 0.38 eV on average (76% of their mean size, or 3.7 decades in a rate at 250 °C), and rev-vdW-DF2 by 0.30 eV (59%). A second check judged r²SCAN+rVV10's mean errors by pass marks that we fixed beforehand. Its measurements are mostly of small molecules, and its desorptions mostly of weakly bound ones, near 200 K. The 55 free-energy barriers to desorption from metals were 22% off, mostly too high, which passes, but is no better than guessing one value for all (rev-vdW-DF2 was 30% off, mostly too low, and misses). Without Au and Ag r²SCAN+rVV10's error is 32%, which would miss. The 31 on bare oxides and graphite were 18% off, which passes (rev-vdW-DF2 was 29% off, and misses). The 20 prefactors of desorption were 1.5 decades off, mostly too high, which only just passes, but is no better than guessing one value for all. The 16 free-energy barriers to a first reaction on metals were 26% off, mostly too low, which misses (rev-vdW-DF2 was 26% off, mostly too low, and misses). The 14 free-energy barriers to a layer's decomposition on metals were 51% off, mostly too high, which misses, and is no better than guessing one value for all (rev-vdW-DF2 was 50% off, and misses). The worst was four times too high, in a perfect layer that left its fragments no free site, and 3 more layers gave no value. The 10 chances that a precursor reacts at a collision were 4.2 decades off, too high in 8, which misses, and is no better than guessing one value for all (rev-vdW-DF2 was 4.0 decades off, too high in 8, and misses). About half of those references are our estimates from the dose that saturates a face, whereas the calculation is for its best site. The 12 chances that H₂ or CH₄ reacts at a collision with a metal were 1.6 decades off, too high in 12, which passes (rev-vdW-DF2 was 1.0 decades off, too high in 10, and passes). The 43 full layers' densities were 27% off, which misses. On metals the outcome was right for 42 of 43 molecules that react on heating, and 18 of 27 that leave whole, which misses. Another 5 of its slowest cases hadn't ended. No rate was checked for a precursor of Mo, Ru or Hf, on a native oxide, or for any precursor on a layer.", "The layer is one packing in a small periodic cell, on an ideal slab, and a missing molecule repeats in every cell. A real layer has a range of gaps, and boundaries and dirt, and can spread aside to make room. A co-reactant can also change it, as by hydrolysing a silane's remaining ligands. So these numbers don't say whether a real film grows. No barrier in a layer has been checked against a measurement.", "Forty cases on layers were searched again, from another seed and with twice the effort. In r²SCAN+rVV10, 76 bound states moved by 0.06 eV on average (5% of the binding), and three were lower by 0.2 to 0.9 eV. 126 reactions' tops moved by 0.15 eV (13% of their mean distance from the gas's level): 12 were lower by 0.2 to 1.3 eV, and 14 higher by 0.2 to 1.0. So the fastest rate at 250 °C moved over a hundredfold on 17 of 75 faces. Both searches share their potentials and their rules for sites, and can miss the same path.", "Outside the rates, energies are electronic ones, extrapolated to no smearing, with no zero-point, thermal or entropy terms and no spin–orbit coupling. They hold for this slab and coverage, and the slab's size wasn't varied for this case.", "These are calculated steps on ideal slabs, and no forecast of whether or where a film grows, even where the methods agree. A rule that we built on such steps called 22 of 50 published cases of selective deposition rightly (44%), where always saying “no selectivity” gets 25.", "The Si₃N₄ slab isn't in its lowest form. The values here count from the slab as it was prepared, unless they say otherwise."], "doubts": ["This is one patch of 1.2 nm² of one glass, whose sites differ from each other and from other patches'. Its top has tetrahedra that share an edge, which may be unusually reactive."], "on_the_full_layer": {"the_layer_alone": {"room_above_the_roomiest_site_Å": 2.4, "gap_eV": {"r²SCAN+rVV10": 4.13, "HSE06-D3(BJ)": 5.06}, "band_edges_from_the_vacuum_eV": {"r²SCAN+rVV10": {"highest_filled": -5.87, "lowest_empty": -1.74}, "HSE06-D3(BJ)": {"highest_filled": -6.52, "lowest_empty": -1.46}}, "dipole_e_Å": -0.4}, "binding": {"value": {"quantity": "adsorption energy of the whole precursor, which is negative where it binds", "eV": {"r²SCAN+rVV10": -0.73, "HSE06-D3(BJ)": -0.7, "optB88-vdW": -1.04, "rev-vdW-DF2": -0.62, "ωB97M-V": -0.9}, "agreement": "The slab's 5 methods with dispersion agree on the sign, and span 0.42 eV, or 58% of r²SCAN+rVV10's value."}, "held_by": "no bond or hydrogen bond, going by distances", "shortest_distances_Å": {"its H to an inhibitor's H": 2.13}, "height_of_its_Hf_above_the_undisturbed_layer's_highest_heavy_atom_Å": 1.5, "bader_charge_of_the_bound_molecule_e": 0.03}, "reactions": [{"sort": "exchange of its NMe₂ with the face's N–H", "equation": "N–H* + HfCp(NMe₂)₃ → N–Hf(C₅H₅)(NMe₂)₂* + HNMe₂"}, {"sort": "an attack at the inhibitor's own O–H", "equation": "[C₄H₁₀O₃Si]H* + HfCp(NMe₂)₃ → [C₄H₁₀O₃Si]Hf(C₅H₅)(NMe₂)₂* + HNMe₂"}], "not_searched": ["The clean face's reaction HfCp(NMe₂)₃ → HfC₁₁H₂₃N₃*, with new covalent bonds wasn't searched here.", "The clean face's reaction N–H* + HfCp(NMe₂)₃ → N–Hf(NMe₂)₃* + CpH wasn't searched here."], "rates": {"celsius": [150, 250, 350], "gas_pressure_Pa": 10, "log10_collisions_with_a_site_per_second": [4.1, 4.1, 4.0], "the_whole_molecule": {"vibrations": "estimated", "entropy_of_adsorption_J_per_mol_K_at_250_C_and_1_bar": -215, "desorption": {"log10_rate_constant_per_second": {"r²SCAN+rVV10": [11.8, "at once", "at once"], "rev-vdW-DF2": ["at once", "at once", "at once"], "optB88-vdW": [8.1, 10.2, 11.6], "HSE06-D3(BJ)": [12.1, "at once", "at once"], "ωB97M-V": [9.7, 11.6, 12.8]}}, "log10_share_of_sites_taken_if_it_did_not_react": {"r²SCAN+rVV10": [-7.7, -9.1, -10.1], "rev-vdW-DF2": [-8.9, -10.1, -10.9], "optB88-vdW": [-4.0, -6.1, -7.6], "HSE06-D3(BJ)": [-8.0, -9.4, -10.3], "ωB97M-V": [-5.6, -7.5, -8.7], "spread": [4.9, 4.0, 3.3]}}, "reactions": [{"equation": "N–H* + HfCp(NMe₂)₃ → N–Hf(C₅H₅)(NMe₂)₂* + HNMe₂"}, {"equation": "[C₄H₁₀O₃Si]H* + HfCp(NMe₂)₃ → [C₄H₁₀O₃Si]Hf(C₅H₅)(NMe₂)₂* + HNMe₂, where the inhibitor's group is in square brackets", "vibrations": "calculated and estimated", "over_its_transition_state_from_the_bound_molecule": {"log10_prefactor_per_second_at_250_C": 9.0, "arrhenius_activation_energy_eV_at_250_C": {"r²SCAN+rVV10": 0.62, "rev-vdW-DF2": 0.88, "optB88-vdW": 0.78, "HSE06-D3(BJ)": 0.81, "ωB97M-V": 0.52}, "log10_rate_constant_per_second": {"r²SCAN+rVV10": [1.6, 3.0, 4.0], "rev-vdW-DF2": [-1.5, 0.5, 1.9], "optB88-vdW": [-0.2, 1.5, 2.7], "HSE06-D3(BJ)": [-0.7, 1.2, 2.4], "ωB97M-V": [2.8, 4.0, 4.8], "spread": [4.3, 3.5, 2.9]}}, "log10_reverse_rate_constant_per_second": {"r²SCAN+rVV10": [7.4, 8.5, 9.3], "rev-vdW-DF2": [8.8, 9.7, 10.3], "optB88-vdW": [8.4, 9.4, 10.0], "HSE06-D3(BJ)": [7.9, 9.0, 9.7], "ωB97M-V": [5.8, 7.3, 8.2], "spread": [3.0, 2.4, 2.1]}, "log10_chance_that_a_colliding_molecule_reacts_before_it_leaves": {"r²SCAN+rVV10": [-10.2, -10.2, -10.2], "rev-vdW-DF2": [-14.5, -13.7, -13.1], "optB88-vdW": [-8.3, -8.7, -8.9], "HSE06-D3(BJ)": [-12.8, -12.3, -11.9], "ωB97M-V": [-7.0, -7.6, -8.0], "spread": [7.5, 6.1, 5.1]}, "log10_rate_per_site_per_second_if_it_were_the_only_reaction": {"r²SCAN+rVV10": [-6.1, -6.1, -6.1], "rev-vdW-DF2": [-10.4, -9.6, -9.0], "optB88-vdW": [-4.2, -4.6, -4.8], "HSE06-D3(BJ)": [-8.7, -8.2, -7.9], "ωB97M-V": [-2.9, -3.5, -3.9], "spread": [7.5, 6.1, 5.1]}}]}}, "on_the_layer_with_one_molecule_missing": {"the_layer_alone": {"room_above_the_roomiest_site_Å": 3.6, "gap_eV": {"r²SCAN+rVV10": 4.17, "HSE06-D3(BJ)": 5.08}, "band_edges_from_the_vacuum_eV": {"r²SCAN+rVV10": {"highest_filled": -5.74, "lowest_empty": -1.58}, "HSE06-D3(BJ)": {"highest_filled": -6.39, "lowest_empty": -1.31}}, "dipole_e_Å": -0.31}, "binding": {"value": {"quantity": "adsorption energy of the whole precursor, which is negative where it binds", "eV": {"r²SCAN+rVV10": -1.13, "HSE06-D3(BJ)": -1.16, "optB88-vdW": -1.55, "rev-vdW-DF2": -1.12, "ωB97M-V": -1.23}, "agreement": "The slab's 5 methods with dispersion agree on the sign, and span 0.43 eV, or 38% of r²SCAN+rVV10's value."}, "held_by": "no bond or hydrogen bond, going by distances", "shortest_distances_Å": {"its H to an inhibitor's O": 2.27}, "height_of_its_Hf_above_the_undisturbed_layer's_highest_heavy_atom_Å": -0.1, "bader_charge_of_the_bound_molecule_e": 0.02, "notes_on_the_results": {"doubts": ["The search met a form of the layer that lies 0.21 eV below the one that it was given, and its energies count from that."]}}, "reactions": [{"sort": "exchange of its NMe₂ with the face's N–H", "equation": "N–H* + HfCp(NMe₂)₃ → N–Hf(C₅H₅)(NMe₂)₂* + HNMe₂"}, {"sort": "an attack at the inhibitor's own O–H", "equation": "[C₄H₁₀O₃Si]H* + HfCp(NMe₂)₃ → [C₄H₁₀O₃Si]Hf(C₅H₅)(NMe₂)₂* + HNMe₂", "outcome": "DFT converged a saddle, which in the learned potential leads from the whole precursor to the products. On the way in between the inhibitors, the potential found no hump that lay above both its own top of the reaction and a level 1.1 eV under the gas.", "values": [{"quantity": "energy of the saddle, from the layer and the gas apart", "eV": {"r²SCAN+rVV10": -1.11, "HSE06-D3(BJ)": -1.05, "optB88-vdW": -1.4, "rev-vdW-DF2": -0.97, "ωB97M-V": -1.16}, "agreement": "The slab's 5 methods with dispersion agree on the sign, and span 0.43 eV, or 39% of r²SCAN+rVV10's value."}, {"quantity": "barrier, from the bound precursor to the saddle", "eV": {"r²SCAN+rVV10": 0.02, "HSE06-D3(BJ)": 0.11, "optB88-vdW": 0.16, "rev-vdW-DF2": 0.15, "ωB97M-V": 0.07}, "agreement": "The slab's 5 methods with dispersion span 0.14 eV."}, {"quantity": "reaction energy with all the products on the surface, from the layer and the gas apart", "eV": {"r²SCAN+rVV10": -1.87, "HSE06-D3(BJ)": -1.73, "optB88-vdW": -2.08, "rev-vdW-DF2": -1.58, "ωB97M-V": -2.14}, "agreement": "The slab's 5 methods with dispersion agree on the sign, and span 0.56 eV, or 30% of r²SCAN+rVV10's value."}, {"quantity": "reaction energy with its last product in the gas, from the layer and the gas apart", "eV": {"r²SCAN+rVV10": -1.46, "HSE06-D3(BJ)": -1.47, "optB88-vdW": -1.64, "rev-vdW-DF2": -1.32, "ωB97M-V": -1.61}, "agreement": "The slab's 5 methods with dispersion agree on the sign, and span 0.32 eV, or 22% of r²SCAN+rVV10's value."}], "states": [{"state": "the reaction's top", "energy_eV": -1.11, "lengths_Å": {"H131–N166": 1.35, "Hf154–O130": 3.33, "O130–H131": 1.14, "Hf154–N166": 2.16}, "height_of_its_Hf_above_the_undisturbed_layer's_highest_heavy_atom_Å": -0.1, "bonded_neighbours_Å": {"O130": "H131 1.14, Si116 1.61", "H131": "O130 1.14, N166 1.35", "Hf154": "N175 2.02, N184 2.03, N166 2.16, C157 2.47, C158 2.48, C156 2.49, C159 2.52, C155 2.53", "N166": "H131 1.35, C167 1.47, C165 1.47, Hf154 2.16"}, "bader_charges_e": {"O130": -1.52, "H131": 0.58, "Hf154": 2.35, "N166": -1.25}, "gap_eV": {"r²SCAN+rVV10": 3.98, "HSE06-D3(BJ)": 4.86}, "dipole_e_Å": 0.29}, {"state": "the products on the surface", "energy_eV": -1.87, "lengths_Å": {"H131–N166": 1.02, "Hf154–O130": 2.14, "O130–H131": 2.03, "Hf154–N166": 2.48}, "height_of_its_Hf_above_the_undisturbed_layer's_highest_heavy_atom_Å": -0.9, "bonded_neighbours_Å": {"O130": "Si116 1.61, Hf154 2.14", "H131": "N166 1.02", "Hf154": "N175 2.04, N184 2.10, N166 2.48, O130 2.14, C155 2.48, C159 2.49, C156 2.49, C158 2.51, C157 2.53", "N166": "H131 1.02, C167 1.47, C165 1.47, Hf154 2.48"}, "bader_charges_e": {"O130": -1.56, "H131": 0.4, "Hf154": 2.43, "N166": -1.11}, "gap_eV": {"r²SCAN+rVV10": 3.25, "HSE06-D3(BJ)": 4.11}, "dipole_e_Å": -0.17}, {"state": "the surface without what leaves", "energy_eV": -1.46, "lengths_Å": {"Hf154–O130": 2.0}, "height_of_its_Hf_above_the_undisturbed_layer's_highest_heavy_atom_Å": -1.0, "bonded_neighbours_Å": {"O130": "Si116 1.63, Hf154 2.00", "Hf154": "O130 2.00, N184 2.03, N175 2.03, C158 2.47, C157 2.48, C156 2.53, C159 2.54, C155 2.56"}, "bader_charges_e": {"O130": -1.54, "Hf154": 2.4}, "gap_eV": {"r²SCAN+rVV10": 3.78, "HSE06-D3(BJ)": 4.65}, "dipole_e_Å": 0.1}], "positions_Å": {"the reaction's top": "Si116 0.74 1.26 16.24; O130 1.97 2.00 16.99; H131 2.92 1.46 17.32; Hf154 3.57 1.43 19.86; C155 2.84 3.85 19.98; C156 3.35 3.50 21.25; C157 4.74 3.22 21.10; C158 5.07 3.40 19.73; C159 3.89 3.79 19.04; H160 1.81 4.08 19.74; H161 2.79 3.42 22.17; H162 5.41 2.92 21.88; H163 6.04 3.25 19.29; H164 3.80 3.97 17.98; C165 3.87 -0.54 17.52; N166 4.04 0.89 17.82; C167 5.14 1.45 17.04; H168 4.62 -1.15 18.03; H169 2.88 -0.87 17.81; H170 3.95 -0.71 16.44; H171 6.13 1.16 17.42; H172 5.08 1.11 16.00; H173 5.10 2.54 17.02; C174 1.34 -0.37 20.04; N175 1.66 1.01 20.38; C176 0.48 1.69 20.87; H177 0.63 -0.44 19.21; H178 2.24 -0.92 19.77; H179 0.90 -0.90 20.90; H180 -0.32 1.70 20.12; H181 0.08 1.18 21.76; H182 0.70 2.72 21.14; C183 4.28 -0.79 22.00; N184 4.62 0.00 20.83; C185 6.02 -0.14 20.49; H186 4.84 -0.47 22.89; H187 3.21 -0.69 22.22; H188 4.50 -1.85 21.84; H189 6.28 0.48 19.62; H190 6.27 -1.18 20.23; H191 6.69 0.16 21.32"}, "notes_on_the_results": {"doubts": ["The search met a form of the layer that lies 0.28 eV below the one that it was given, and its energies count from that."]}}], "not_searched": ["The clean face's reaction HfCp(NMe₂)₃ → HfC₁₁H₂₃N₃*, with new covalent bonds wasn't searched here.", "The clean face's reaction N–H* + HfCp(NMe₂)₃ → N–Hf(NMe₂)₃* + CpH wasn't searched here."], "rates": {"celsius": [150, 250, 350], "gas_pressure_Pa": 10, "log10_collisions_with_a_site_per_second": [4.1, 4.1, 4.0], "the_whole_molecule": {"vibrations": "estimated", "entropy_of_adsorption_J_per_mol_K_at_250_C_and_1_bar": -215, "desorption": {"log10_prefactor_per_second_at_250_C": 19.1, "arrhenius_activation_energy_eV_at_250_C": {"r²SCAN+rVV10": 1.02, "rev-vdW-DF2": 1.01, "optB88-vdW": 1.44, "HSE06-D3(BJ)": 1.05, "ωB97M-V": 1.11}, "log10_rate_constant_per_second": {"r²SCAN+rVV10": [7.0, 9.3, 10.9], "rev-vdW-DF2": [7.1, 9.4, 10.9], "optB88-vdW": [1.9, 5.2, 7.5], "HSE06-D3(BJ)": [6.6, 9.0, 10.6], "ωB97M-V": [5.8, 8.4, 10.1], "spread": [5.2, 4.2, 3.4]}}, "log10_share_of_sites_taken_if_it_did_not_react": {"r²SCAN+rVV10": [-2.9, -5.3, -6.8], "rev-vdW-DF2": [-2.9, -5.3, -6.9], "optB88-vdW": [0.0, -1.2, -3.4], "HSE06-D3(BJ)": [-2.5, -4.9, -6.6], "ωB97M-V": [-1.7, -4.3, -6.1], "spread": [2.9, 4.1, 3.5]}}, "reactions": [{"equation": "N–H* + HfCp(NMe₂)₃ → N–Hf(C₅H₅)(NMe₂)₂* + HNMe₂"}, {"equation": "[C₄H₁₀O₃Si]H* + HfCp(NMe₂)₃ → [C₄H₁₀O₃Si]Hf(C₅H₅)(NMe₂)₂* + HNMe₂, where the inhibitor's group is in square brackets", "vibrations": "calculated and estimated", "over_its_transition_state_from_the_bound_molecule": {"log10_prefactor_per_second_at_250_C": 11.2, "arrhenius_activation_energy_eV_at_250_C": {"rev-vdW-DF2": 0.09, "optB88-vdW": 0.09, "HSE06-D3(BJ)": 0.05, "ωB97M-V": 0.01}, "log10_rate_constant_per_second": {"r²SCAN+rVV10": [11.7, 11.6, 11.6], "rev-vdW-DF2": [10.2, 10.4, 10.5], "optB88-vdW": [10.1, 10.3, 10.5], "HSE06-D3(BJ)": [10.6, 10.7, 10.8], "ωB97M-V": [11.2, 11.2, 11.2], "spread": [1.6, 1.3, 1.1]}}, "log10_reverse_rate_constant_per_second": {"r²SCAN+rVV10": [6.9, 8.4, 9.4], "rev-vdW-DF2": [8.7, 9.9, 10.6], "optB88-vdW": [7.8, 9.1, 10.0], "HSE06-D3(BJ)": [7.8, 9.1, 10.0], "ωB97M-V": [4.2, 6.2, 7.6], "spread": [4.5, 3.7, 3.0]}, "desorption_of_its_by_product": "at once", "log10_chance_that_a_colliding_molecule_reacts_before_it_leaves": {"r²SCAN+rVV10": [0.0, 0.0, -0.1], "rev-vdW-DF2": [0.0, 0.0, -0.6], "optB88-vdW": [0.0, 0.0, 0.0], "HSE06-D3(BJ)": [0.0, 0.0, -0.2], "ωB97M-V": [0.0, 0.0, 0.0], "spread": [0.0, 0.0, 0.6]}, "log10_rate_per_site_per_second_if_it_were_the_only_reaction": {"r²SCAN+rVV10": [4.1, 4.1, 4.0], "rev-vdW-DF2": [4.1, 4.0, 3.5], "optB88-vdW": [4.1, 4.1, 4.0], "HSE06-D3(BJ)": [4.1, 4.1, 3.8], "ωB97M-V": [4.1, 4.1, 4.0], "spread": [0.0, 0.1, 0.5]}}]}}, "run_times": ["annealing of the layer with the learned potential PET-MAD and D3(BJ), 2 runs (153 to 169 atoms): 1,053 to 1,084 s each on 16 vCPUs (AMD EPYC, Intel Xeon).", "search for the precursor's poses on the layer with the learned potential PET-MAD and D3(BJ), 2 runs (191 to 207 atoms): 888 to 1,321 s each on 16 vCPUs (AMD EPYC, Intel Xeon).", "search for the precursor's reaction in the layer with the learned potential PET-MAD and D3(BJ), 5 runs (191 to 207 atoms): 2,556 to 4,204 s each on 16 vCPUs (AMD EPYC, Intel Xeon).", "r²SCAN+rVV10 relaxation of a molecule in the DFT code, with the learned potential PET-MAD choosing the steps (38 atoms): 79 s on 16 vCPUs (AMD EPYC).", "r²SCAN+rVV10 single point of a molecule in the DFT code, with a search for lower electronic states (38 atoms): 49 s on 16 vCPUs (AMD EPYC).", "r²SCAN+rVV10 relaxation, with the learned potential PET-MAD choosing the steps, 23 runs (153 to 207 atoms): 20 to 298 s each on 16 vCPUs (AMD EPYC, Intel Xeon).", "anneals by molecular dynamics, and relaxations with a learned potential, and not DFT, 5 runs (191 to 207 atoms): 109 to 203 s each on one shared H100.", "r²SCAN+rVV10 single point, with a search for lower electronic states, 16 runs (153 to 207 atoms): 51 to 537 s each on 16 vCPUs (AMD EPYC, Intel Xeon).", "r²SCAN+rVV10 held relaxation, with the learned potential PET-MAD choosing the steps (207 atoms): 152 s on 16 vCPUs (Intel Xeon).", "r²SCAN+rVV10 search for a saddle in the DFT code, with the learned potential PET-MAD choosing the steps, 5 runs (191 to 207 atoms): 89 to 396 s each on 16 vCPUs (AMD EPYC, Intel Xeon).", "r²SCAN+rVV10 relaxation of a molecule in the DFT code, with the learned potential PET-MAD choosing the steps (10 atoms): 20 s on 8 vCPUs (AMD EPYC).", "r²SCAN+rVV10 single point of a molecule in the DFT code, with a search for lower electronic states (10 atoms): 21 s on 8 vCPUs (AMD EPYC).", "rev-vdW-DF2 single point, with a search for lower electronic states, 4 runs (153 to 207 atoms): 38 to 108 s each on 16 vCPUs (AMD EPYC, Intel Xeon).", "optB88-vdW single point, with a search for lower electronic states, 4 runs (153 to 207 atoms): 36 to 104 s each on 16 vCPUs (AMD EPYC, Intel Xeon).", "HSE06-D3(BJ) single point, with a search for lower electronic states, 4 runs (153 to 207 atoms): 169 to 437 s each on 16 vCPUs (AMD EPYC, Intel Xeon).", "ωB97M-V single point, with a search for lower electronic states, 4 runs (153 to 207 atoms): 619 to 1,550 s each on 16 vCPUs (AMD EPYC, Intel Xeon).", "rev-vdW-DF2 single point of a molecule in the DFT code, with a search for lower electronic states (38 atoms): 27 s on 16 vCPUs (AMD EPYC).", "optB88-vdW single point of a molecule in the DFT code, with a search for lower electronic states (38 atoms): 33 s on 16 vCPUs (AMD EPYC).", "HSE06-D3(BJ) single point of a molecule in the DFT code, with a search for lower electronic states (38 atoms): 15 s on one H200.", "ωB97M-V single point of a molecule in the DFT code, with a search for lower electronic states (38 atoms): 43 s on one H200.", "rev-vdW-DF2 single point of a molecule in the DFT code, with a search for lower electronic states (10 atoms): 14 s on 8 vCPUs (AMD EPYC).", "optB88-vdW single point of a molecule in the DFT code, with a search for lower electronic states (10 atoms): 15 s on 8 vCPUs (AMD EPYC).", "HSE06-D3(BJ) single point of a molecule in the DFT code, with a search for lower electronic states (10 atoms): 18 s on 8 vCPUs (AMD EPYC).", "ωB97M-V single point of a molecule in the DFT code, with a search for lower electronic states (10 atoms): 42 s on 8 vCPUs (AMD EPYC).", "rev-vdW-DF2 single points on 5 structures in the DFT code, with a search for lower electronic states (207 atoms): 337 s on 16 vCPUs (Intel Xeon).", "optB88-vdW single points on 5 structures in the DFT code, with a search for lower electronic states (207 atoms): 444 s on 16 vCPUs (Intel Xeon).", "HSE06-D3(BJ) single points on 5 structures in the DFT code, with a search for lower electronic states (207 atoms): 964 s on 16 vCPUs (AMD EPYC).", "ωB97M-V single points on 5 structures in the DFT code, with a search for lower electronic states (207 atoms): 14,199 s on 16 vCPUs (Intel Xeon).", "r²SCAN+rVV10 force constants by finite differences in the DFT code, 9 runs (38 to 207 atoms): 97 to 2,831 s each on 16 vCPUs (AMD EPYC, Intel Xeon).", "rev-vdW-DF2 single points on 7 structures in the DFT code, with a search for lower electronic states (191 atoms): 627 s on 16 vCPUs (Intel Xeon).", "optB88-vdW single points on 7 structures in the DFT code, with a search for lower electronic states (191 atoms): 440 s on 16 vCPUs (Intel Xeon).", "HSE06-D3(BJ) single points on 7 structures in the DFT code, with a search for lower electronic states (191 atoms): 3,781 s on 16 vCPUs (Intel Xeon).", "ωB97M-V single points on 7 structures in the DFT code, with a search for lower electronic states (191 atoms): 7,576 s on 16 vCPUs (AMD EPYC)."]}